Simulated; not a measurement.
{"formula": "Sr4In5Sn6", "space_group": "Cmc2_1", "property": "Mössbauer parameters", "of": {"nucleus": "119Sn"}, "method": {"name": "r²SCAN", "program": "dft", "known_error": "In our tests its isomer shifts missed 27 measured ones by 0.12 mm/s on average, and its splittings were typically a quarter off, and too large for tin(II)."}, "notes": ["The parameters are for atoms at rest. Velocities are for the γ ray of 23.87 keV. The splitting has the sign of eQVzz, for the excited level's tabulated quadrupole moment Q of −132 mb (Stone, IAEA, INDC(NDS)-0833, 2021). A site's number counts its element's sites in the structure's order.", "The isomer shift is against CaSnO₃ or SnO₂, from the density at the nucleus by a straight line that is fitted to the measured shifts of 27 sites. How well it ranks similar crystals hasn't been tested.", "Spin–orbit coupling is left out, which can move the gradients at and beside In and Sn. In our tests it moved some heavy elements' by next to nothing, and Bi's in Bi₂Se₃ by over half.", "Where the asymmetry is near 1, the signs and Vzz's axis say little.", "The remaining notes are on the crystal's structure and ground state.", "r²SCAN puts grey tin, the reference for Sn, about 0.1 eV per atom too far below white tin, the metal (against the real difference in Mehl et al., arXiv:2010.07168). So a metal's formation energy can be about 0.1 eV too high for each Sn atom, as our fit to measured intermetallics also finds, with a wide scatter. That changes its energy above the hull only where elemental Sn is a competing phase."], "values": {"sites": {"Sn1": {"isomer_shift_mm_per_s": 2.22, "quadrupole_splitting_mm_per_s": 1.42, "Vzz_1e21_V_per_m2": -15.5, "asymmetry": 0.8, "Vzz_axis": "at 74° to its shortest bond (to In)"}, "Sn2": {"isomer_shift_mm_per_s": 2.12, "quadrupole_splitting_mm_per_s": 0.43, "Vzz_1e21_V_per_m2": -4.83, "asymmetry": 0.69, "Vzz_axis": "at 13° to its shortest bond (to In)"}, "Sn3": {"isomer_shift_mm_per_s": 2.08, "quadrupole_splitting_mm_per_s": -0.27, "Vzz_1e21_V_per_m2": 2.86, "asymmetry": 0.94, "Vzz_axis": "along a"}, "Sn4": {"isomer_shift_mm_per_s": 2.17, "quadrupole_splitting_mm_per_s": 1.4, "Vzz_1e21_V_per_m2": -16.5, "asymmetry": 0.35, "Vzz_axis": "along a"}, "Sn5": {"isomer_shift_mm_per_s": 2.11, "quadrupole_splitting_mm_per_s": -0.41, "Vzz_1e21_V_per_m2": 4.46, "asymmetry": 0.81, "Vzz_axis": "towards a neighbouring In"}, "Sn6": {"isomer_shift_mm_per_s": 2.01, "quadrupole_splitting_mm_per_s": 1.27, "Vzz_1e21_V_per_m2": -15.3, "asymmetry": 0.18, "Vzz_axis": "along a"}}, "mean_isomer_shift_mm_per_s": 2.12}, "structure": {"cell": {"a": 4.848, "b": 21.815, "c": 17.885}, "sites": [["Sr", "4a", 0, 0.0142, 0], ["Sr", "4a", 0, 0.0385, 0.2706], ["Sr", "4a", 0, 0.1607, 0.806], ["Sr", "4a", 0, 0.1803, 0.4499], ["In", "4a", 0, 0.1507, 0.1323], ["In", "4a", 0, 0.3017, 0.1236], ["In", "4a", 0, 0.3442, 0.7783], ["In", "4a", 0, 0.3609, 0.4806], ["In", "4a", 0, 0.4409, 0.1888], ["Sn", "4a", 0, 0.1106, 0.6157], ["Sn", "4a", 0, 0.2141, 0.9885], ["Sn", "4a", 0, 0.2318, 0.2668], ["Sn", "4a", 0, 0.4259, 0.91], ["Sn", "4a", 0, 0.4291, 0.6335], ["Sn", "4a", 0, 0.4493, 0.3558]], "relaxed_in": "r²SCAN", "starting_structure": "a calculated one from the Alexandria database"}, "ground_state": {"method": "r²SCAN", "program": "dft", "energy_above_hull_meV_per_atom": 24, "magnetic_order": "none"}, "notes_on_the_results": {"notes": ["At Sn3, a coarser mesh of k-points changes the quadrupole splitting by 0.01 mm/s.", "By Löwdin's projections, Sn1's valence shell holds 1.37 s and 2.82 p electrons, of which the p orbital along the axis of Vzz holds 1.09 electrons, and the two across it 0.86 each on average; Sn4's valence shell holds 1.38 s and 2.87 p electrons, of which the p orbital along the axis of Vzz holds 1.13 electrons, and the two across it 0.87 each on average; Sn6's valence shell holds 1.30 s and 2.92 p electrons, of which the p orbital along the axis of Vzz holds 1.15 electrons, and the two across it 0.88 each on average. These counts move charge from anions to cations, so they compare only between sites with like neighbours, and to about 0.03 electron. In our tests such counts followed large changes of a gradient, but not always those of about 10%. In a few test crystals an s electron was worth about +3.6 mm/s of shift, and a p electron −0.4."]}, "run_times": {"this_property": ["r²SCAN single point with electric field gradients, 2 runs (30 atoms): 1.7 min (80 k-points) and 2.1 min (144 k-points) on 16 vCPUs (Intel Xeon).", "r²SCAN single point (30 atoms, 120 k-points): 1.9 min on 16 vCPUs (Intel Xeon).", "Together these used 92 vCPU-minutes."]}}